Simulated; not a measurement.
{"title": "C₂H₅* → C₂H₅(g), at a surface As atom on AlAs(001)-c(4×4)β", "sort": "desorption of a radical", "process": "epitaxy on AlAs from the vapour, or its doping, pretreatment or contamination", "equation": "C₂H₅* → C₂H₅(g)", "surface": "AlAs(001)-c(4×4)β: blocks of three As dimers on a whole layer of As. It is clean but for the reacting site. The site is the two atoms of one dimer (As and As), of which the first bears C₂H₅ and the second nothing. The step takes place at the first of those two atoms. That dimer is the middle one of its block. In the equation, * marks a group on the surface.", "series": [{"series": "desorption of a radical, as the crystal changes (reaction: C₂H₅* → C₂H₅(g); face: (001)-c(4×4)β; cover of the other sites: none; other atom's group: nothing; at a surface As atom)", "what_changes": "the crystal", "here": "AlAs"}, {"series": "desorption of a radical, as the reaction changes (crystal: AlAs; face: (001)-c(4×4)β; cover of the other sites: none; other atom's group: nothing; at a surface As atom)", "what_changes": "the reaction", "here": "C₂H₅* → C₂H₅(g)"}, {"series": "desorption of a radical, as the face changes (reaction: C₂H₅* → C₂H₅(g); crystal: AlAs; cover of the other sites: none; other atom's group: nothing)", "what_changes": "the face", "here": "(001)-c(4×4)β, at a surface As atom"}], "method": {"slab": "The slab has 8 atomic layers, and was built at the bulk's r²SCAN+rVV10 lattice constants. Its lowest two layers are held, as is the underside's ending of H on three dangling bonds in four. The top's reconstruction and cover were chosen, and weren't tested against others. For this record DFT relaxed all but the 28 held atoms of the slab's 81 (Al₂₄As₃₈C₂H₁₇), in a periodic cell of 11.33 by 11.33 Å at 90° (1.28 nm²) that is 27.5 Å high.", "dft": "Plane-wave PAW DFT in our DFT code, with a cutoff of 510 eV (around which the plane waves fade out), a 2×2 mesh of k-points shifted from Γ by 0.5 and 0.5 of a step, Gaussian smearing of 0.02 eV and a dipole correction. Each gas is one molecule in a box, at the same cutoff. Structures were converged on r²SCAN+rVV10's own forces, to 0.03 eV/Å unless a doubt says otherwise, by our optimiser, in which a learned potential only chooses the next point. Each energy is then a single point with a search for lower electronic states, magnetic ones included. The values in HSE06-D3(BJ), rev-vdW-DF2, RPBE and ωB97M-V are such single points on r²SCAN+rVV10's structures, and not those methods' own minima or saddles. RPBE has no dispersion term, so can put a state that dispersion binds, as it does a large adsorbed molecule, far too high.", "search": "Where a state's sites or forms were searched, that was done with the potential PET-MAD (PET-MAD-S 1.6, learned from r²SCAN without spin), with D3(BJ) added. DFT relaxed the lowest few, and its lowest is given, passing over any that were seen to have split or swapped atoms. A lower form may exist."}, "known_errors": ["Too few measurements were found to check this sort of step. Against the measured barrier to methyl's desorption from GaAs(001), whose face and coverage needn't be ours, r²SCAN+rVV10 was 0.37 eV too low (19% of its size). On the same structures the error was 0.26 eV (13%) in HSE06-D3(BJ), 0.36 eV (18%) in rev-vdW-DF2, 0.74 eV (38%) in RPBE.", "On our structures, mostly of non-metals, VASP's single points repeated 133 of r²SCAN+rVV10's barriers to 0.008 eV on average (1% of their mean size), and 159 reaction energies to 0.012 eV (1%). A finer k-mesh moved such values by under 0.01 eV on average (under 1%), and by 0.17 eV at most.", "Energies are electronic ones, extrapolated to no smearing, with no zero-point, thermal or entropy terms and no spin–orbit coupling. They hold for this slab and coverage, and the slab's size wasn't varied for this case."], "values": [{"quantity": "desorption energy", "definition": "The energy that it takes to break the As–C bond and carry the radical to the gas, with the surface relaxed before and after. No path between the two was calculated.", "eV": {"r²SCAN+rVV10": 1.2, "HSE06-D3(BJ)": 1.32, "rev-vdW-DF2": 1.36, "RPBE": 0.72}, "agreement": "The slab's 3 methods with dispersion agree on the sign, and span 0.16 eV, or 13% of r²SCAN+rVV10's value. RPBE, without dispersion, has the same sign as r²SCAN+rVV10."}], "notes": ["In HSE06-D3(BJ) the total moment of the state “the surface before” doesn't fit the number of electrons, since levels are partly filled over the k-points. A state with a gap may lie lower in that method."], "states": {"about": "All of these are r²SCAN+rVV10's, unless a key names another method. An atom's number is its place in the cell, and a bonded neighbour is any atom within about 1.3 times the sum of the covalent radii, which at a saddle can be a mere contact. Bader's charges are left out where their basins were doubtful, and on a slab with covalent bonds between like atoms, where their signs can mislead. Löwdin's are on another scale, and are too positive by the electrons that their orbitals miss, as their mean shows. Atoms' moments are Hirshfeld's. A slab's gap and edges are those of the whole thin slab at its k-points, surface states and underside included, so they aren't the material's own. Those points omit Γ, so they can overstate even the slab's gap, and serve only to compare states. Where a molecule has no bound empty level, its LUMO is a state of its box. The dipole is the whole cell's, and is positive where its positive end is on top.", "each": [{"state": "the surface before", "formula": "Al₂₄As₃₈C₂H₁₇", "forms_relaxed_by_dft": 2, "bonded_neighbours_Å": {"As4": "C75 1.97, As10 2.53, As11 2.53, As6 2.55", "C75": "H80 1.09, H81 1.09, C76 1.52, As4 1.97"}, "loewdin_charges_e": {"As4": 0.39, "C75": -0.41, "mean of all atoms": 0.03}, "gap_eV": {"r²SCAN+rVV10": 0.0, "HSE06-D3(BJ)": 0.0}, "dipole_e_Å": -0.06, "positions_Å": "As4 6.33 6.33 16.33; As6 8.11 8.11 16.75; As10 7.36 4.22 15.39; As11 4.22 7.36 15.39; C75 5.85 5.86 18.19; C76 4.79 4.77 18.23; H80 6.78 5.55 18.67; H81 5.52 6.79 18.66"}, {"state": "the surface after", "formula": "Al₂₄As₃₈H₁₂", "forms_relaxed_by_dft": 2, "bonded_neighbours_Å": {"As4": "As10 2.50, As11 2.50, As6 2.57"}, "loewdin_charges_e": {"As4": 0.09, "mean of all atoms": 0.03}, "gap_eV": {"r²SCAN+rVV10": 1.21, "HSE06-D3(BJ)": 1.66}, "band_edges_from_the_vacuum_eV": {"r²SCAN+rVV10": {"highest_filled": -5.33, "lowest_empty": -4.13}, "HSE06-D3(BJ)": {"highest_filled": -5.56, "lowest_empty": -3.9}}, "dipole_e_Å": -0.38, "positions_Å": "As4 6.21 6.21 16.71; As6 8.03 8.03 16.72; As10 7.19 4.41 15.28; As11 4.41 7.19 15.28"}, {"state": "C₂H₅ in the gas", "formula": "C₂H₅", "bonded_neighbours_Å": {"C1": "H6 1.08, H7 1.08, C2 1.48"}, "loewdin_charges_e": {"C1": -0.3, "mean of all atoms": 0.04}, "moments_muB": {"molecule": 1.0, "C1": 0.74}, "homo_lumo_gap_eV": {"r²SCAN+rVV10": 3.42, "HSE06-D3(BJ)": 4.01}}]}, "run_times": ["relaxations with the learned potential PET-MAD and D3(BJ), 2 runs (74 to 81 atoms): 19 to 29 s each on 8 vCPUs (AMD EPYC).", "r²SCAN+rVV10 relaxation in our DFT code, with the learned potential PET-MAD choosing the steps, 4 runs (74 to 81 atoms): 75 to 1,168 s each on 16 vCPUs (AMD EPYC, Intel Xeon).", "r²SCAN+rVV10 single point in our DFT code, with a search for lower electronic states, 4 runs (74 to 81 atoms): 97 to 249 s each on 16 vCPUs (AMD EPYC, AMD EPYC 9755).", "rev-vdW-DF2 single point in our DFT code, with a search for lower electronic states, 2 runs (74 to 81 atoms): 186 to 440 s each on 16 vCPUs (Intel Xeon).", "RPBE single point in our DFT code, with a search for lower electronic states, 2 runs (74 to 81 atoms): 48 to 83 s each on 16 vCPUs (AMD EPYC).", "HSE06-D3(BJ) single point in our DFT code, with a search for lower electronic states (81 atoms): 1,587 s on 16 vCPUs (Intel Xeon).", "HSE06-D3(BJ) single point in our DFT code, with a search for lower electronic states (74 atoms): 23 s on one H100.", "ωB97M-V single point in our DFT code, with a search for lower electronic states (74 atoms): 52 s on one H100.", "r²SCAN+rVV10 relaxation of a molecule in our DFT code, with the learned potential PET-MAD choosing the steps (7 atoms): 41 s on 8 vCPUs (AMD EPYC).", "r²SCAN+rVV10 single point of a molecule in our DFT code, with a search for lower electronic states (7 atoms): 25 s on 8 vCPUs (AMD EPYC).", "rev-vdW-DF2 single point of a molecule in our DFT code, with a search for lower electronic states (7 atoms): 16 s on 8 vCPUs (AMD EPYC).", "RPBE single point of a molecule in our DFT code, with a search for lower electronic states (7 atoms): 10 s on 8 vCPUs (AMD EPYC).", "HSE06-D3(BJ) single point of a molecule in our DFT code, with a search for lower electronic states (7 atoms): 13 s on 8 vCPUs (AMD EPYC).", "ωB97M-V single point of a molecule in our DFT code, with a search for lower electronic states (7 atoms): 29 s on 8 vCPUs (AMD EPYC)."]}